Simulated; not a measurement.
{"guest": "P", "face": "hexagonal MoSi₂(10-11)", "about": "P on the face and between the atoms under it. That bears on whether it gathers at the face of a growing film of MoSi2, or is buried in it. The face was cut from the crystal with a = 4.61, c = 6.60 Å, with Si outermost.", "coverage": "1 P atom in the cell, or 1.4 on each nm²", "method": "Plane-wave PAW DFT in VASP 6.6.1, with its usual datasets at 450 eV. rev-vdW-DF2 made the structures, from the proposals of the learned potential PET-MAD. RPBE, BEEF-vdW and r²SCAN+rVV10 are single points on those, with all lengths scaled to each one's own lattice. The face is an ideal one, in a small cell with no other defect, and energies are electronic unless they say otherwise. The slab is Mo18Si40, 10.2 Å thick with its lowest 18 atoms held, in a cell of 0.71 nm² by 23.8 Å. Its k-mesh is 3×3 for structures and 4×4 shifted for energies, which are extrapolated from a Gaussian smearing of 0.2 eV, and have a dipole correction. The slab's runs have no spin, and each state was tested for a magnet from one start in rev-vdW-DF2. Against rev-vdW-DF2's, lengths are +0.5% in RPBE, +0.0% in BEEF-vdW, -0.5% in r²SCAN+rVV10. A depth is measured from the surface that a ball of radius 4 Å traces as it rolls over the film's nuclei. An atom is on the face where that is negative, shallow down to 2.15 Å, and deep from there to 4.3 Å.", "search": "PET-MAD relaxed 224 starts of the atom, on the face and under it, and found 19 minima that leave the other atoms on their sites. DFT relaxed the lowest few of each zone, and also started in up to three shallow holes where PET-MAD has no minimum. A zone's state is the lowest that ended there. Any structure in which whole planes of the film had slid was set aside, even if lower, since these values are for the unfaulted film. PET-MAD then tried 96 bands between near minima, and 48 pushes of the atom. A top is the highest saddle that DFT converged on the lowest route that was found between two states, and was followed down on both sides. A route may begin at any site on the face whose depth is less than −0.8 Å, since moves along the face are taken to be easier. A lower state or route may exist, and a hop this near the face needn't have the bulk's barrier. Last, as a test, each buried state with a film atom over 0.6 Å off its clean site was shaken at random, by about 0.08 Å an atom, and relaxed again. One such shake can miss an unstable state.", "known_errors": ["Our check against measurements, mostly quoted ones, had only lone atoms in pure metals, with no halogen and only two on a lattice site. It added the interstitials' zero-point energies. For the deepest H's energy against the enthalpy of solution in the bulk, in 14 cases (H), rev-vdW-DF2 was off by a mean 0.11 eV (24% of their mean size), and by 21% in the changes between them, which met our mark. The first figure is 42% in RPBE, 52% in BEEF-vdW and 23% in r²SCAN+rVV10. For the face's state against the deepest, beside the enthalpy of segregation, in 15 cases (C, S, Si and H), rev-vdW-DF2 was off by a mean 0.29 eV (23% of their mean size), and by 56% in the changes between them, which missed our mark. The first figure is 25% in RPBE, 25% in BEEF-vdW and 30% in r²SCAN+rVV10. Those on a lattice site were off by 0.70 eV (50%) and 0.75 eV (79%), against measurements that we had marked beforehand as weak.", "For the barriers against measured ones, most of which are of diffusion in the bulk and were set beside the inner hop's, in 15 cases (C, H, N and O), rev-vdW-DF2 was off by a mean 0.24 eV (18% of their mean size), and by 34% in the changes between them, which missed our mark. The first figure is 17% in RPBE, 19% in BEEF-vdW and 19% in r²SCAN+rVV10.", "In random samples, the differences between a case's states and tops moved by a mean 0.01 eV (1% of their mean size) and at most 0.10 eV, in 174 cases, with two more k-points each way in rev-vdW-DF2. Lone atoms' formation energies then moved by a mean 0.01 eV (1% of their mean size) and at most 0.14 eV, in 171 cases. The Bader charges' grid wasn't tested.", "Our DFT code, a second code with its own datasets, differed on the energies between states and tops by a mean 0.02 eV (1% of their mean size) and at most 0.14 eV, in 122 cases, and in r²SCAN+rVV10 by a mean 0.02 eV (1% of their mean size) and at most 0.15 eV, in 122 cases. It didn't repeat the formation energies.", "On lattice sites, a larger slab moved those differences in rev-vdW-DF2 by a mean 0.11 eV (13% of their mean size) and at most 0.53 eV, in 18 cases, and the formation energies by a mean 0.09 eV (5% of their mean size) and at most 0.59 eV, in 20 cases.", "Between the atoms, a larger slab moved those differences in rev-vdW-DF2 by a mean 0.08 eV (4% of their mean size) and at most 0.37 eV, in 9 cases, and the formation energies by a mean 0.05 eV (4% of their mean size) and at most 0.20 eV, in 9 cases.", "With three times the starts, on the same potential, 1 of 119 states and 1 of 15 tops were new or over 0.05 eV lower."], "states": {"on the face": {"formation_energy_eV": {"from": "PH3 less 3/2 H2, in the gas", "rev-vdW-DF2": -1.38, "RPBE": -0.97, "BEEF-vdW": -1.29, "r²SCAN+rVV10": -1.32, "range": "0.41 eV, 33% of their mean size", "signs": "agree"}, "in_rev-vdW-DF2": {"depth_Å": -1.56, "height_over_the_clean_face's_outermost_atoms_Å": 0.64, "nearest_neighbours_Å": {"Si": [2.32, 2.35, 2.58, 2.67], "Mo": [2.74]}, "bader_charge_e": -0.89, "largest_move_of_a_film_atom_Å": 0.15, "strain_energy_of_the_film_without_its_guests_on_the_structures_mesh_eV": 0.21, "wavenumbers_cm-1": "158 227 300", "it_and_its_neighbours_Å": "P 0.00 0.00 0.64; Si -1.08 -1.65 -0.58; Si 1.50 0.43 -1.11; Si 1.53 -1.99 0.02; Si 0.13 2.60 0.04; Mo -1.00 0.88 -1.76"}}, "shallow": {"formation_energy_eV": {"from": "PH3 less 3/2 H2, in the gas", "rev-vdW-DF2": 2.38, "RPBE": 2.84, "BEEF-vdW": 2.62, "r²SCAN+rVV10": 2.74, "range": "0.46 eV, 17% of their mean size", "signs": "agree"}, "energy_over_that_on_the_face_eV": {"rev-vdW-DF2": 3.76, "RPBE": 3.8, "BEEF-vdW": 3.9, "r²SCAN+rVV10": 4.06, "range": "0.30 eV, 8% of their mean size", "signs": "agree"}, "in_rev-vdW-DF2": {"depth_Å": 1.93, "height_over_the_clean_face's_outermost_atoms_Å": -2.51, "nearest_neighbours_Å": {"Mo": [2.25, 2.59, 2.65], "Si": [2.28, 2.29, 2.3, 2.65]}, "bader_charge_e": -1.19, "largest_move_of_a_film_atom_Å": 1.36, "strain_energy_of_the_film_without_its_guests_on_the_structures_mesh_eV": 3.96, "wavenumbers_cm-1": "262 322 475", "it_and_its_neighbours_Å": "P 0.00 0.00 -2.51; Mo 0.11 -0.71 -0.38; Si 1.44 0.02 -4.28; Si -2.09 0.35 -3.39; Si -0.11 2.27 -2.86; Mo -0.49 -1.66 -4.43; Mo 2.24 1.40 -2.28; Si 1.07 -2.42 -2.33"}}, "deep": {"formation_energy_eV": {"from": "PH3 less 3/2 H2, in the gas", "rev-vdW-DF2": 4.14, "RPBE": 4.51, "BEEF-vdW": 4.25, "r²SCAN+rVV10": 4.36, "range": "0.37 eV, 9% of their mean size", "signs": "agree"}, "energy_over_that_on_the_face_eV": {"rev-vdW-DF2": 5.52, "RPBE": 5.48, "BEEF-vdW": 5.54, "r²SCAN+rVV10": 5.68, "range": "0.20 eV, 4% of their mean size", "signs": "agree"}, "in_rev-vdW-DF2": {"depth_Å": 3.83, "height_over_the_clean_face's_outermost_atoms_Å": -4.53, "nearest_neighbours_Å": {"Si": [2.16, 2.19, 2.22, 2.23], "Mo": [2.49, 2.53, 2.55, 2.57]}, "bader_charge_e": -1.9, "largest_move_of_a_film_atom_Å": 0.65, "strain_energy_of_the_film_without_its_guests_on_the_structures_mesh_eV": 4.52, "wavenumbers_cm-1": "369 385 444", "it_and_its_neighbours_Å": "P 0.00 0.00 -4.53; Si -0.27 -0.34 -6.65; Si 1.21 -1.21 -3.15; Si 1.08 1.91 -4.21; Si -2.06 -0.38 -3.77; Mo -0.40 1.06 -2.32; Mo -1.57 1.91 -5.08; Mo 2.25 -0.60 -5.59; Mo -0.23 -2.48 -5.13"}}}, "barriers": {"rates": "By transition-state theory for one atom, at kT/h over the highest in free energy of the top and the two states, with no tunnelling or count of equivalent paths. Only that atom vibrates, harmonically and as in rev-vdW-DF2, with modes under 50 cm⁻¹ raised to that. At a top it has the two modes across its own motion.", "°C": [200, 300, 400], "from the face to the shallow state": {"route": "PET-MAD's route has 3 saddles, of which DFT tried the highest 2.", "inward": {"barrier_eV": {"rev-vdW-DF2": 4.46, "RPBE": 4.5, "BEEF-vdW": 4.61, "r²SCAN+rVV10": 4.84, "range": "0.38 eV, 8% of their mean size"}, "rev-vdW-DF2_zero_point_change_to_the_top_eV": 0.0, "rev-vdW-DF2_prefactor_at_300_°C_per_s": "2.6e+12", "log10_rate_constant_per_s": {"rev-vdW-DF2": [-35.2, -26.9, -21.0], "RPBE": [-35.5, -27.2, -21.3], "BEEF-vdW": [-36.8, -28.2, -22.1], "r²SCAN+rVV10": [-39.1, -30.1, -23.8], "range": [3.9, 3.2, 2.8]}}, "outward": {"barrier_eV": {"rev-vdW-DF2": 0.7, "RPBE": 0.69, "BEEF-vdW": 0.71, "r²SCAN+rVV10": 0.77, "range": "0.08 eV, 11% of their mean size"}, "rev-vdW-DF2_zero_point_change_to_the_top_eV": -0.02, "rev-vdW-DF2_prefactor_at_300_°C_per_s": "6.5e+12", "log10_rate_constant_per_s": {"rev-vdW-DF2": [5.5, 6.8, 7.7], "RPBE": [5.6, 6.9, 7.8], "BEEF-vdW": [5.4, 6.7, 7.7], "r²SCAN+rVV10": [4.7, 6.2, 7.2], "range": [0.9, 0.7, 0.6]}}, "top_in_rev-vdW-DF2": {"depth_Å": 1.33, "height_over_the_clean_face's_outermost_atoms_Å": -1.93, "nearest_neighbours_Å": {"Mo": [2.19], "Si": [2.23, 2.23, 2.48]}, "bader_charge_e": -1.05, "largest_move_of_a_film_atom_Å": 1.6, "strain_energy_of_the_film_without_its_guests_on_the_structures_mesh_eV": 4.07, "wavenumbers_cm-1": "263 493", "it_and_its_neighbours_Å": "P 0.00 0.00 -1.93; Mo 0.80 -1.04 -0.17; Si -1.59 -0.10 -3.49; Si 0.45 1.99 -2.84; Si -1.15 1.39 -0.24"}, "minima_on_its_two_sides_in_rev-vdW-DF2": {"outer": {"is": "with one of the film's atoms moved by over 1.5 Å", "depth_Å": -0.85, "eV_against_the_top_on_the_structures_mesh": -1.18}, "inner": {"is": "shallow", "depth_Å": 1.93, "eV_against_the_top_on_the_structures_mesh": -0.7}}}, "from the shallow state to the deep state": "Unknown, which doesn't show that it's high. The search hadn't ended after 170 DFT calculations."}, "doubts": ["Some of these results are doubtful; see the notes after them."], "notes_on_the_results": {"doubts": ["The shallow state has one of the film's atoms 1.4 Å off its site, so its energy includes that rearrangement.", "The shallow state isn't the lowest that was found. A structure with one of the film's atoms moved by over 1.5 Å lies 3.21 eV lower, in rev-vdW-DF2 on the structures' mesh, and such structures weren't sought for themselves.", "The deep state isn't the lowest that was found. A structure with one of the film's atoms moved by over 1.5 Å lies 4.43 eV lower, in rev-vdW-DF2 on the structures' mesh, and such structures weren't sought for themselves."]}, "run_times": ["rev-vdW-DF2 single points on a crystal at several volumes in VASP (9 atoms): 502 s on 16 vCPUs (Intel Xeon).", "RPBE single points on a crystal at several volumes in VASP (9 atoms): 166 s on 16 vCPUs (Intel Xeon).", "BEEF-vdW single points on a crystal at several volumes in VASP (9 atoms): 733 s on 16 vCPUs (AMD EPYC).", "r²SCAN+rVV10 single points on a crystal at several volumes in VASP (9 atoms): 584 s on 16 vCPUs (AMD EPYC).", "a search with the learned potential PET-MAD, 5 runs (58 to 59 atoms): 28 to 4,202 s each on 16 vCPUs (AMD EPYC).", "rev-vdW-DF2 relaxation of a slab in VASP, with the learned potential PET-MAD choosing the steps, 14 runs (58 to 59 atoms): 441 to 2,049 s each on 16 vCPUs (AMD EPYC, Intel Xeon).", "rev-vdW-DF2 single point on a slab in VASP, with Bader's charges by critic2, 5 runs (58 to 59 atoms): 331 to 663 s each on 16 vCPUs (AMD EPYC, Intel Xeon).", "RPBE, BEEF-vdW and r²SCAN+rVV10 single points on a slab in VASP, 5 runs (58 to 59 atoms): 1,194 to 2,811 s each on 16 vCPUs (AMD EPYC, Intel Xeon).", "rev-vdW-DF2 test for spin in VASP (58 atoms): 1,044 s on 16 vCPUs (AMD EPYC).", "rev-vdW-DF2 test for spin, force constants of a guest, and single point without it in VASP, 4 runs (59 atoms): 1,848 to 2,637 s each on 16 vCPUs (AMD EPYC, Intel Xeon).", "rev-vdW-DF2 search for a saddle in VASP, with the learned potential PET-MAD choosing the steps, 5 runs (59 atoms): 1,023 to 3,049 s each on 16 vCPUs (AMD EPYC, Intel Xeon).", "rev-vdW-DF2 relaxations from a saddle's two sides in VASP, with the learned potential PET-MAD choosing the steps, 2 runs (59 atoms): 2,528 to 3,120 s each on 16 vCPUs (Intel Xeon).", "rev-vdW-DF2 band between two minima in VASP, with the learned potential PET-MAD choosing the steps, 2 runs (59 atoms): 758 to 11,603 s each on 32 vCPUs (AMD EPYC).", "rev-vdW-DF2 relaxation of a molecule, and its single points in four functionals, in VASP, 2 runs (2 to 4 atoms): 132 to 197 s each on 16 vCPUs (AMD EPYC)."]}